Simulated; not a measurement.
{"formula": "Rh4Zn3Al", "space_group": "P4/mmm", "property": "plasma frequency and Fermi velocity", "method": {"name": "r²SCAN", "program": "The DFT code and BoltzTraP2 26.3.1", "known_error": "In our tests on 28 metals, its plasma frequencies missed the measured ones by 13% in the median and were mostly too high, most of all in the magnets Fe and FeSn, at 1.7 and 2.6 times the measured."}, "notes": ["BoltzTraP2 interpolated the bands from 1224 irreducible k-points. The sums over the Fermi surface are at 300 K, without spin–orbit coupling. The plasma frequency is Drude's, unscreened. All electrons are taken to have one mean free path λ, which isn't calculated. Correlations that make electrons heavier are left out."], "structure": {"cell": {"a": 2.978, "c": 11.946}, "sites": [["Rh", "2g", 0, 0, 0.1257], ["Rh", "2g", 0, 0, 0.3781], ["Zn", "1c", 0.5, 0.5, 0], ["Zn", "2h", 0.5, 0.5, 0.2487], ["Al", "1d", 0.5, 0.5, 0.5]], "relaxed_in": "r²SCAN", "starting_structure": "a calculated one from the Alexandria database"}, "values": {"plasma_frequency_eV": 6.17, "rms_fermi_velocity_1e5_m_per_s": 7.34, "resistivity_times_mean_free_path_1e-16_ohm_m2": 9.72, "lowest_plasma_frequency_eV": 5.14, "highest_plasma_frequency_eV": 6.63, "resistivity_times_mean_free_path_along_best_axis_1e-16_ohm_m2": 8.43, "resistivity_times_mean_free_path_along_worst_axis_1e-16_ohm_m2": 14.0}, "ground_state": {"method": "r²SCAN", "program": "dft", "energy_above_hull_meV_per_atom": 1, "magnetic_order": "none"}, "notes_on_the_results": {"notes": ["The plasma frequency is 6.63 eV in the ab plane and 5.14 along c, with a root mean square of 6.17. On their own k-mesh, these sums have 0.36 states per eV and atom at the Fermi level.", "The resistivity times λ is 8.43 × 10⁻¹⁶ Ω m² in the ab plane and 14.0 along c, with a harmonic mean of 9.72."]}, "run_times": {"this_property": ["r²SCAN single point with band energies, 2 runs (8 atoms, 400 k-points): 15 s (bands at 84 k-points) and 19 s (bands at 198 k-points) on 4 vCPUs (AMD EPYC).", "r²SCAN single point with band energies, 5 runs (8 atoms, 400 k-points): from 11 s (bands at 320 k-points) to 21 s (bands at 1,224 k-points) on 16 vCPUs (AMD EPYC), summing to 70 s.", "BoltzTraP2, band interpolation and Boltzmann transport, 4 runs (8 atoms, 10 bands): from 9 s (84 irreducible k-points) to 18 s (1,224 irreducible k-points) on 4 vCPUs (AMD EPYC), summing to 48 s.", "Together these used 24 vCPU-minutes."]}}